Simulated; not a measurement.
{"formula": "SrLaGa4", "space_group": "P6/mmm", "property": "surface energy and work function", "of": {"face": "(0 0 0 1)", "terminations": ["2 Ga, with La at 2.18 Å beneath it as cut", "Sr, with 2 Ga at 2.43 Å beneath it as cut"]}, "method": {"name": "r²SCAN on a slab", "program": "dft", "known_error": "In our r²SCAN tests, work functions were 0.2 eV too low on average and up to 0.7 (37 faces of 16 crystals), and five elements' mean surface energies within 21% of measurement; compounds' are untested."}, "notes": ["The surface stress is rough: in our test on one face of a metal, it went from 0.8 to 1.9 N/m with the mesh and the thickness.", "The cut breaks 37.2 Sr–Ga (3.48 Å) bonds per nm², for the two new faces together.", "The slab's two sides differ, so its energy and stress are their means, and any pair of numbers is in the order of the terminations.", "The slab is bare and stoichiometric. A learned potential (PET-OMat) chose its cut and starting positions, from which r²SCAN relaxed it, with its middle held. A reconstruction may have been missed, and no other thickness was tried."], "caution": "Some of these results are doubtful; see the notes after them.", "structure": {"cell": {"a": 4.315, "c": 9.22}, "sites": [["Sr", "1a", 0, 0, 0], ["La", "1b", 0, 0, 0.5], ["Ga", "4h", "1/3", "2/3", 0.2634]], "relaxed_in": "r²SCAN", "starting_structure": "a calculated one, made by putting other elements into a structure from the Materials Project or the Crystallography Open Database and relaxing it with the learned potential PET-OMat", "slab": {"atoms": 12, "thickness_A": 18.4, "surface_cell": {"a": 4.32, "b": 4.32, "gamma": 120.0}}}, "values": {"mean_surface_energy_J_per_m2": 1.07, "work_function_eV": [4.37, 3.2], "mean_tensile_surface_stress_averaged_over_directions_N_per_m": -0.5, "outer_atoms_move_out_from_slab_middle_A": [{"Ga": -0.16}, {"Sr": -0.16}]}, "ground_state": {"method": "r²SCAN", "program": "dft", "energy_above_hull_meV_per_atom": 0, "magnetic_order": "none"}, "notes_on_the_results": {"notes": ["Those differ slightly, which adds to the error of any difference between the runs, and can by itself fail a check.", "Another cut of this face gives 1.06 J/m²."]}, "run_times": {"this_property": ["The learned potential PET-OMat, first guess at the structure, which DFT may not use (6 atoms): 7 s on 4 vCPUs (Intel Xeon).", "The learned potential PET-OMat, screening and relaxations of candidate slabs, 3 runs (at most 112 atoms): from 43 s (1 face) to 3.9 min (13 faces) on 16 vCPUs (Intel Xeon), summing to 5.3 min.", "r²SCAN relaxation in a fixed cell, 2 runs (cell with vacuum, 5 steps): 23 s (12 atoms, 81 k-points) and 2.2 min (24 atoms, 45 k-points) on 4 vCPUs (Intel Xeon).", "r²SCAN relaxation in a fixed cell, 2 runs (cell with vacuum): 52 s (24 atoms, 36 k-points, 5 steps) and 87 s (48 atoms, 18 k-points, 6 steps) on 16 vCPUs.", "r²SCAN relaxation in a fixed cell (30 atoms, 36 k-points, cell with vacuum, 6 steps): 5 s on one H100 GPU.", "r²SCAN single point, 6 runs: from 10 s (6 atoms, 1,352 k-points) to 2.6 min (30 atoms, 65 k-points, cell with vacuum) on 4 vCPUs, summing to 7.5 min.", "r²SCAN single point, 3 runs: from 48 s (12 atoms, 702 k-points) to 1.7 min (48 atoms, 39 k-points, cell with vacuum) on 16 vCPUs (Intel Xeon), summing to 3.7 min.", "r²SCAN single point (24 atoms, 104 k-points, cell with vacuum): 14 min on 4 vCPUs (AMD EPYC 7R43).", "Together these used 4.7 vCPU-hours and 5 s of an H100.", "These runs were for 5 cuts of its faces together."]}}